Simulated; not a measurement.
{"material": "amorphous Hf₅₈Al₃₀Zr₁₂ oxide", "family": "amorphous high-κ oxides", "design": {"base": "Hf", "second": "Al", "second_percent": 30, "third": "Zr", "third_percent": 12, "fourth": null, "fourth_percent": 0, "nitrogen": 0}, "nominal_atomic_percent": {"Al": 10.53, "Hf": 20.35, "O": 64.91, "Zr": 4.21}, "method": "One cell of this glass, which learned potentials quenched from the melt and DFT then relaxed. One cell's values scatter about the glass's. Springs kept the hot anions from pairing. So fast a quench leaves more disorder than a real glass has, and the composition may really crystallise or unmix. VASP then calculated the cells in r²SCAN+rVV10 at one k-point, without spin. A cell counts as relaxed if no force is over 0.15 eV/Å. A learned potential proposes how the ions follow a strain or a field, and directions in which it slides are pinned. That can leave one cell's modulus a fifth too high. The moduli are Voigt's averages, an upper bound. Neighbours are counted within 1.32 times the cation's usual distance to its three nearest anions, and their means are over the cations. The mean bond length averages each kind of bond's median. The formation energy is from the elements' crystals and molecules, whose runs had their own cutoff and k-meshes, with no correction. The electrons' responses are plain r²SCAN's. The spectrum is of independent electrons on a finer mesh, with the empty bands raised by HSE06's shift. Tauc's line is fitted where α is 30,000 to 200,000 per cm, and no gap is given where it ends well below the cells' lowest transitions. The index is at 633 nm, from ε∞ in a finite field, with that spectrum's dispersion.", "check_against_measurements": {"summary": "Against measurements on dense films and bulk glasses of oxides and oxynitrides, this method's mean error, and its root-mean-square error in a change, were: density 1% low and 5% (45 cases); Young's modulus 18% low and 21% (29 cases); index 1% high and 3% (34 cases); dielectric constant κ 3% low and 37% (76 cases); Tauc gap 13% low and 23% (31 cases, and 1 with no value). Over amorphous materials of all sorts, they were 1% high and 2% for 50 bond lengths, and 1% high and 13% for 53 coordination numbers. No formation energy or thermal conductivity was compared.", "properties": {"density": {"bar": "met", "least_change_taken_as_resolved": "12%"}, "Young's modulus": {"bar": "missed, with an error in a change of 21% (23% among films), against a bar of 11% and 64% for predicting no change", "least_change_taken_as_resolved": "26%"}, "refractive index": {"bar": "missed, with an error in a change of 4.1% among films, against a bar of 3.5% and 19% for predicting no change", "least_change_taken_as_resolved": "7%"}, "dielectric constant κ": {"bar": "missed, with an error in a change of 37% (45% among films), against a bar of 15% and 90% for predicting no change", "least_change_taken_as_resolved": "57%"}, "Tauc gap": {"bar": "missed, with an error in a change of 23%, against a bar of 9% and 39% for predicting no change", "least_change_taken_as_resolved": "26%"}, "mean bond length": {"bar": "missed, with an error in a change of 2.7% among films, against a bar of 2% and 22% for predicting no change", "least_change_taken_as_resolved": "4%"}, "mean coordination number": {"bar": "missed, with an error in a change of 13% (15% among films), against a bar of 10% and 69% for predicting no change", "least_change_taken_as_resolved": "17%"}}}, "atoms_in_the_cell": {"Al": 10, "Hf": 20, "O": 63, "Zr": 4}, "density_g_per_cm3": 7.452, "youngs_modulus_gpa": 156.098, "mean_coordination": 5.853, "mean_bond_length_angstrom": 2.046, "formation_energy_ev_per_atom": -3.559, "static_dielectric_constant": 15.325, "refractive_index": 2.003, "tauc_gap_ev": 5.279, "bulk_modulus_gpa": 145.913, "shear_modulus_gpa": 59.052, "electronic_dielectric_constant": 3.902, "hse06_gap_between_levels_at_gamma_ev": 5.083, "failures": [], "structure_from_the_learned_potential": {"cubic_cell_side_angstrom": 10.522, "positions_angstrom": {"Al": [[7.825, 2.873, 4.905], [1.406, 7.997, 8.958], [4.567, 3.23, 1.607], [4.092, 9.614, 7.328], [4.241, 7.243, 8.391], [8.345, 2.526, 8.11], [6.547, 4.786, 6.982], [2.146, 1.693, 6.841], [7.605, 2.424, 0.503], [0.054, 6.889, 1.658]], "Hf": [[6.567, 10.015, 4.537], [0.596, 2.7, 1.287], [8.682, 9.949, 1.786], [8.307, 6.768, 9.5], [0.669, 5.145, 4.412], [8.244, 4.973, 1.981], [2.639, 10.044, 4.197], [6.764, 9.968, 9.148], [3.417, 6.798, 2.712], [2.718, 2.649, 3.688], [5.486, 1.826, 6.715], [9.965, 10.056, 8.132], [1.336, 10.078, 1.114], [2.67, 5.086, 0.195], [8.841, 7.544, 6.449], [0.547, 4.676, 8.295], [3.459, 4.519, 6.457], [3.472, 1.396, 9.813], [5.763, 4.518, 9.778], [6.407, 7.716, 1.306]], "O": [[10.244, 0.757, 1.601], [2.953, 8.487, 8.369], [2.229, 0.853, 2.58], [0.895, 9.263, 4.772], [6.679, 9.372, 2.516], [2.649, 4.44, 4.595], [8.589, 10.427, 3.753], [6.356, 3.537, 1.16], [7.406, 3.183, 9.435], [3.206, 9.044, 5.873], [5.628, 1.048, 8.681], [3.268, 0.676, 7.832], [7.336, 3.133, 6.721], [6.672, 1.527, 4.965], [7.632, 4.253, 3.805], [9.859, 3.242, 8.013], [4.466, 7.855, 1.383], [7.707, 0.69, 0.508], [4.573, 2.768, 3.272], [0.659, 3.374, 3.285], [2.608, 8.936, 2.488], [0.522, 9.286, 9.795], [4.289, 6.012, 9.637], [5.405, 8.602, 8.18], [7.372, 6.688, 2.753], [6.944, 5.913, 0.389], [9.421, 2.27, 5.136], [1.747, 6.414, 1.433], [0.571, 0.785, 7.159], [1.777, 1.259, 5.065], [1.89, 6.756, 4.113], [9.489, 6.135, 0.476], [7.207, 8.171, 5.235], [4.661, 10.267, 3.744], [5.73, 9.442, 0.155], [3.134, 10.063, 0.111], [2.164, 3.309, 7.683], [5.139, 3.835, 7.829], [1.554, 1.437, 10.446], [8.38, 0.772, 8.411], [0.94, 4.054, 10.278], [4.196, 5.193, 1.715], [3.627, 6.475, 6.912], [3.771, 2.407, 5.902], [9.044, 3.229, 1.209], [0.419, 8.244, 7.463], [8.04, 8.463, 0.305], [6.754, 5.781, 8.458], [7.725, 5.854, 6.125], [8.271, 8.525, 8.344], [9.139, 9.712, 6.275], [10.367, 8.647, 1.798], [5.446, 10.373, 6.324], [4.665, 1.417, 0.956], [9.538, 6.118, 8.104], [10.214, 6.827, 5.296], [1.624, 6.296, 9.273], [2.552, 3.361, 1.674], [4.81, 7.144, 4.044], [5.403, 4.852, 5.592], [1.327, 5.393, 6.472], [9.96, 5.722, 2.861], [4.033, 3.447, 10.212]], "Zr": [[4.499, 10.044, 1.668], [1.726, 7.58, 5.989], [10.162, 0.442, 5.086], [6.493, 6.255, 4.533]]}}, "structure_relaxed_by_dft": {"cubic_cell_side_angstrom": 10.512, "positions_angstrom": {"Al": [[7.822, 2.879, 4.908], [1.4, 7.986, 8.943], [4.558, 3.216, 1.601], [4.09, 9.596, 7.317], [4.238, 7.229, 8.383], [8.33, 2.521, 8.096], [6.535, 4.785, 6.976], [2.145, 1.687, 6.833], [7.592, 2.42, 0.501], [0.057, 6.878, 1.663]], "Hf": [[6.561, 10.011, 4.539], [0.59, 2.688, 1.283], [8.672, 9.934, 1.784], [8.297, 6.769, 9.49], [0.66, 5.133, 4.417], [8.237, 4.974, 1.97], [2.638, 10.027, 4.195], [6.76, 9.964, 9.14], [3.409, 6.797, 2.702], [2.714, 2.646, 3.682], [5.48, 1.835, 6.709], [9.958, 10.049, 8.12], [1.341, 10.067, 1.11], [2.665, 5.071, 0.195], [8.833, 7.544, 6.443], [0.545, 4.675, 8.29], [3.458, 4.515, 6.45], [3.483, 1.39, 9.793], [5.753, 4.512, 9.776], [6.397, 7.708, 1.306]], "O": [[10.229, 0.752, 1.597], [2.95, 8.474, 8.355], [2.213, 0.846, 2.578], [0.889, 9.249, 4.776], [6.668, 9.362, 2.522], [2.64, 4.436, 4.592], [8.576, 10.428, 3.752], [6.348, 3.535, 1.158], [7.391, 3.175, 9.421], [3.211, 9.026, 5.863], [5.598, 1.048, 8.693], [3.267, 0.665, 7.813], [7.325, 3.136, 6.714], [6.667, 1.532, 4.966], [7.637, 4.253, 3.802], [9.839, 3.247, 7.998], [4.454, 7.854, 1.372], [7.7, 0.687, 0.501], [4.575, 2.758, 3.267], [0.664, 3.365, 3.274], [2.605, 8.924, 2.486], [0.525, 9.275, 9.782], [4.275, 5.996, 9.624], [5.4, 8.588, 8.18], [7.377, 6.686, 2.75], [6.937, 5.906, 0.389], [9.42, 2.282, 5.149], [1.746, 6.405, 1.435], [0.573, 0.795, 7.16], [1.784, 1.252, 5.061], [1.891, 6.743, 4.113], [9.475, 6.137, 0.48], [7.207, 8.167, 5.216], [4.653, 10.267, 3.752], [5.735, 9.423, 0.159], [3.139, 10.052, 0.108], [2.162, 3.303, 7.68], [5.133, 3.825, 7.817], [1.557, 1.428, 10.446], [8.359, 0.77, 8.387], [0.931, 4.045, 10.266], [4.197, 5.191, 1.705], [3.624, 6.469, 6.903], [3.764, 2.407, 5.894], [9.034, 3.223, 1.2], [0.41, 8.241, 7.451], [8.032, 8.461, 0.306], [6.744, 5.775, 8.451], [7.713, 5.854, 6.127], [8.262, 8.519, 8.334], [9.134, 9.71, 6.267], [10.356, 8.637, 1.801], [5.462, 10.356, 6.336], [4.671, 1.416, 0.953], [9.535, 6.123, 8.096], [10.205, 6.809, 5.293], [1.619, 6.286, 9.267], [2.557, 3.356, 1.666], [4.804, 7.147, 4.036], [5.396, 4.85, 5.586], [1.331, 5.389, 6.471], [9.956, 5.716, 2.863], [4.028, 3.435, 10.194]], "Zr": [[4.501, 10.034, 1.671], [1.719, 7.567, 5.979], [10.152, 0.446, 5.066], [6.491, 6.261, 4.526]]}}, "run_times": ["melt and quench on the learned potential PET-MAD-S 1.6 (with VASP's single points, to correct its pressure), 6 runs (97 to 102 atoms): 5,298 to 9,343 s each on 4 vCPUs (AMD EPYC).", "r²SCAN+rVV10 relaxation in VASP, 6 runs (97 to 102 atoms): 247 to 1,088 s each on 16 vCPUs (AMD EPYC, Intel Xeon).", "r²SCAN response to a field in VASP, 4 runs (97 to 102 atoms): 731 to 1,712 s each on 16 vCPUs (AMD EPYC, Intel Xeon).", "r²SCAN+rVV10 force constants in VASP, 4 runs (97 to 102 atoms): 454 to 725 s each on 16 vCPUs (AMD EPYC, Intel Xeon).", "r²SCAN+rVV10 elastic constants in VASP, 4 runs (97 to 102 atoms): 916 to 2,188 s each on 16 vCPUs (AMD EPYC, Intel Xeon).", "HSE06 levels in VASP, 4 runs (97 to 102 atoms): 140 to 167 s each on 16 vCPUs (AMD EPYC, Intel Xeon).", "r²SCAN optical spectrum in VASP, 4 runs (97 to 102 atoms): 523 to 1,137 s each on 16 vCPUs (AMD EPYC).", "r²SCAN+rVV10 elastic constants in VASP, with no result, 2 runs: 894 to 960 s each on 16 vCPUs (AMD EPYC, Intel Xeon)."]}